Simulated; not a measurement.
{"formula": "YMn7O12", "space_group": "Im-3", "property": "magnetic ground state among collinear orders", "method": {"name": "r²SCAN", "program": "dft", "known_error": "On oxides and halides that come out as metals without a U in our tests, it told rightly whether a magnet has a net moment or is an antiferromagnet in 25 of 44, and gave moments to 32 of 38 that have no magnetic order. Its competing phases and elements may have used any of our builds. Put on one zero, their energies agreed within 0.13 meV per atom in nine of ten, but about one magnetic run in fifty ended in another state."}, "notes": ["The moments are spins alone, and a site's is that within a sphere whose radius is about 0.4 of its atom's shortest bond.", "A label such as Mn1 counts that element's sites, in the structure's order.", "The polarisation is averaged over about 0.1 eV.", "Without a U, r²SCAN can turn an insulating oxide or halide with moments into a metal.", "r²SCAN can give a metal moments that are too large, or that the real one lacks, and can choose the wrong order.", "r²SCAN's large moments on Mn made several metals' volumes over 5% too large in our tests."], "caution": "Some of these results are doubtful; see the notes after them.", "structure": {"cell": {"a": 7.403}, "sites": [["Y", "2a", 0, 0, 0], ["Mn", "6b", 0, 0.5, 0.5], ["Mn", "8c", 0.25, 0.25, 0.25], ["O", "24g", 0, 0.1736, 0.3049]], "relaxed_in": "r²SCAN", "starting_structure": "a calculated one from the Open Quantum Materials Database"}, "values": {"magnetic_order": "ferromagnetic", "kind_of_order_is_decided_in_this_method": true, "net_moment_μB_per_formula_unit": 28.0, "magnetisation_T": 1.61, "site_moments_μB": {"Mn1": 3.43, "Mn2": 3.36, "O": 0.04}, "spin_polarisation_at_fermi_level_percent": 100, "whole_band_gap_of_the_insulating_spin_eV": 3.45, "list_of_orders": [{"order": "parallel spins", "energy_meV_per_magnetic_atom": 0}, {"order": "spins opposed in 1/3 of the Mn1–Mn2 pairs at 3.21 Å and none of the Mn2–Mn2 pairs at 3.70 Å", "energy_meV_per_magnetic_atom": 9.6}, {"order": "spins opposed in 1/4 of the Mn1–Mn2 pairs at 3.21 Å and 1/3 of the Mn2–Mn2 pairs at 3.70 Å", "energy_meV_per_magnetic_atom": 31}, {"order": "spins opposed in all of the Mn1–Mn2 pairs at 3.21 Å and none of the Mn2–Mn2 pairs at 3.70 Å", "energy_meV_per_magnetic_atom": 52}]}, "ground_state": {"method": "r²SCAN", "program": "dft", "energy_above_hull_meV_per_atom": 45}, "notes_on_the_results": {"notes": ["By their coarse meshes of k-points, the list's energies can be several meV off.", "This is the lowest state found from nine collinear starts. The list's distances and energies, per Mn, are from rougher runs with fewer k-points, on the structure relaxed from parallel spins. With the two compared states relaxed and with the full k-points, the best other state lies 5.6 meV per Mn higher. The list leaves out further states, from +54 up.", "The Mn ions lie on a symmetry axis and, by a rough count from the net moment, may have their d level partly filled, and no run started from a Jahn–Teller distortion that alternates from ion to ion. So r²SCAN could have missed a gap that needs such a distortion, or an order of the orbitals or charges.", "It is a half-metal, with its gap in the minority spin."]}}